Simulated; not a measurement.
{"step": "SiH4* + I* → SiH3* + HI*", "face": "TaSi₂(10-12)", "about": "Part of a network of reactions for the thermal atomic layer deposition of TaSi2 on itself. The slab was cut from the crystal at rev-vdW-DF2's lattice (a = 4.800, c = 6.586 Å), and is 7.6 Å thick, with its lowest 52% of atoms held and Si outermost. In rev-vdW-DF2 it had the lowest surface energy of 24 endings of 6 low-index faces that aren't polar, each in its smallest cell, at chemical potentials midway between those of the film's equilibria with its two neighbouring solids. In rev-vdW-DF2's tests of this slab with Cl, CO and an adatom, a finer k-mesh than the energies' moved an energy of adsorption by up to 0.009 eV (0.6%), a wider cell (where the site was the same) by 0.01 eV (0.7%), and more held layers by 0.06 eV (3.8%), where the percentages are of those energies' mean size.", "method": "Plane-wave PAW DFT in our DFT code. rev-vdW-DF2 made the structures and vibrations, from starts that learned potentials proposed, and r²SCAN+rVV10, optB88-vdW and RPBE are single points on those structures. optB88-vdW is close kin to rev-vdW-DF2, so their agreement shows little, and RPBE has no dispersion, so it binds large fragments too weakly. A star marks what is adsorbed. Each fragment is alone in its cell on a clean face, where a film that grows is crowded and rough. Energies are electronic, with no zero-point energy unless they say so. The slab is Ta27Si60, with its lowest 45 atoms held, in a cell of 1.53 nm² by 25 Å, with a dipole correction. Its k-mesh is 2×2 shifted for structures and 3×3 shifted for energies, which are extrapolated from a Gaussian smearing of 0.2 eV. Each energy had a search for lower electronic states. rev-vdW-DF2's also tested for a magnet, and the other methods have spin only where it found one. Wavenumbers are with the slab held still, so by the reduced mass the stretch of a bond to one of its atoms is too low, by up to about half where that atom is much the lighter. Reactants and products are each at their lowest found, and apart, from runs that aren't among those timed here. For a metal complex that any cycle doses, a whole silane, H2, O2, O3 and N2O, that is only among the forms in which it lands from the gas. Atoms count as bonded within 1.22 times the sum of their covalent radii plus 0.1 Å, and hollows of different stacking aren't told apart.", "search": "The learned potential PET-MAD began 18 scans and 40 guesses with the bonds half made, and refined the lowest, which it also tried at 24 other places. Another learned potential climbed from 32 copies of the lowest tops. A second search began from a low pose of SiH4* that DFT had relaxed. DFT tried 3 of the lowest paths, and a lower one may exist. Moves between sites and conformers are taken to be faster than the step. One calculator jumped between all these structures, which is the likely cause of any warning on its trajectory's energy.", "known_errors": ["Against 15 barriers of small molecules on Ru, Rh, Ir and NiAl, derived from measurements (three are those of functionals that match molecular beams, one of them RPBE), the mean absolute error was 0.41 eV (46% of the mean size) in rev-vdW-DF2, 0.50 (55%) in r²SCAN+rVV10, 0.35 (39%) in optB88-vdW and 0.16 (18%) in RPBE. On average rev-vdW-DF2 put the 7 from the gas 0.56 eV (77%) too low, the 5 splittings on the surface 0.29 eV (31%) too low and the 3 recombinations 0.28 eV (22%) too high. In rev-vdW-DF2, 29 differences between them of over 0.2 eV (0.87 on average) were 58% off, and 86% had the right sign. So rev-vdW-DF2 missed our pass mark (0.2 eV and 25%, with differences under 50% off and 85% right in sign). RPBE met it. Trends between faces are barely tested. No measured case had a halogen, a precursor or a large ligand, or was on Mo or a silicide.", "A random 162 steps were searched again on PET-MAD alone, about three times as hard and from another seed. In rev-vdW-DF2 its top was over 0.1 eV lower (about 14% of a typical barrier) in 24, and that much higher in 11. Only 10 of the lower ones were converged saddles that lead to the products, and those were at most 0.5 eV lower.", "As a test of the program alone, VASP made r²SCAN+rVV10 single points on the same structures for 1099 steps of smaller fragments without spin. Its barriers differed from our DFT code's by a mean 0.004 eV (0.6% of their mean size), and by at most 0.03."], "outcome": "The top is a saddle that was converged on DFT's forces, with a negative curvature along its mode. DFT relaxations from its two sides gave the structures before and after it. Those could stop at 0.05 eV/Å, so either may be a shelf and no true minimum.", "top_above_the_reactants_eV": {"r²SCAN+rVV10": 1.77, "optB88-vdW": 1.56, "RPBE": 1.4}, "reaction_energy_eV": {"rev-vdW-DF2": 1.24, "r²SCAN+rVV10": 1.32, "optB88-vdW": 1.12, "RPBE": 0.86, "range": "0.46 eV, 41% of their mean size (0.20 eV without RPBE)", "signs": "agree"}, "rates": {"about": "By transition-state theory, at kT/h over the highest in free energy of the top and the two sides, with no tunnelling, diffusion or count of equivalent paths. Where two fragments meet, a constant is per site, and is to be multiplied by both coverages. The adsorbate's atoms vibrate harmonically on a rigid slab, with imaginary modes and those under 50 cm⁻¹ raised to that, which understates the entropy of what is loosely bound.", "°C": [200, 300, 400], "forward": {"rev-vdW-DF2_zero_point_change_to_the_top_eV": -0.13, "rev-vdW-DF2_prefactor_over_the_top_at_300_°C_per_s": "4.9e+13", "log10_rate_constant_per_s": {"rev-vdW-DF2": [-1.9, 0.9, 2.9], "r²SCAN+rVV10": [-3.8, -0.7, 1.6], "optB88-vdW": [-1.6, 1.1, 3.1], "RPBE": [0.1, 2.6, 4.3], "range": [3.9, 3.3, 2.7], "range_without_RPBE": [2.2, 1.8, 1.5]}}, "backward": {"rev-vdW-DF2_zero_point_change_to_the_top_eV": -0.07, "rev-vdW-DF2_prefactor_over_the_top_at_300_°C_per_s": "4.1e+12", "log10_rate_constant_per_s": {"rev-vdW-DF2": [9.7, 10.2, 10.6], "r²SCAN+rVV10": [8.6, 9.3, 9.8], "optB88-vdW": [8.6, 9.3, 9.9], "RPBE": [7.6, 8.5, 9.1], "range": [2.1, 1.7, 1.5], "range_without_RPBE": [1.1, 0.9, 0.8]}}}, "in_rev-vdW-DF2": {"apart": {"SiH4*": "Si to 1 Si and 2 Ta; H to 1 Ta (×2)", "I*": "I to 1 Si and 2 Ta", "HI*": "no bond to the slab", "SiH3*": "Si to 1 Si and 1 Ta; H to 1 Ta"}, "along_the_path": {"before": {"eV_against_the_top_on_the_structures_mesh": -1.18, "parting_Si1–H3_Å": 1.76, "forming_H3–I6_Å": 3.17, "bonded": "Si to 1 Si and 2 Ta; H to 1 Ta (×2); I to 1 Si"}, "top": {"eV_against_the_top_on_the_structures_mesh": 0.0, "parting_Si1–H3_Å": 2.07, "forming_H3–I6_Å": 1.93, "bonded": "Si to 1 Si and 2 Ta; H to 1 Ta"}, "after": {"eV_against_the_top_on_the_structures_mesh": -0.22, "parting_Si1–H3_Å": 3.41, "forming_H3–I6_Å": 1.71, "bonded": "Si to 1 Si and 2 Ta; H to 1 Ta"}}, "at_the_top": {"bonds_to_the_slab_Å": {"Si1–Ta(s)": [2.67, 2.85], "Si1–Si(s)": [2.73], "H5–Ta(s)": [1.92]}, "own_bonds_Å": {"Si1–H2": 1.5, "Si1–H4": 1.51, "Si1–H5": 1.67, "H3–I6": 1.93}, "bader_charge_e": -0.66, "bader_charges_e": {"Si1": 1.56, "H2": -0.62, "H3": -0.12, "H4": -0.64, "H5": -0.6, "I6": -0.24}, "work_function_eV": {"clean": 4.94, "with_it": 5.18}, "d_band_centre_of_the_bonded_atoms_when_clean_eV": 0.62, "largest_move_of_a_slab_atom_Å": 0.13, "wavenumbers_cm-1": "681i 12 35 87 155 180 248 363 441 467 580 687 719 890 1239 1452 2056 2093", "structure_Å": "Si1 0.00 0.00 1.28; H2 0.86 0.60 2.35; H3 -0.82 1.88 1.00; H4 -1.18 -0.61 1.99; H5 0.94 -1.38 1.19; I6 -1.75 2.86 2.37; Ta(s) -0.16 1.16 -1.12; Ta(s) 1.20 -1.69 -0.68; Si(s) 2.27 0.76 -0.03"}}, "notes_on_the_results": {"doubts": ["I* moves an atom of the slab by 1.39 Å, so it doesn't simply lie on the face as that was cut."]}, "run_times": ["a search for a fragment's poses with the learned potential PET-MAD (92 atoms): 251 s on 16 vCPUs (AMD EPYC).", "a search for a step's saddles with the learned potential PET-MAD, 2 runs (93 atoms): 2,315 to 3,746 s each on 16 vCPUs (AMD EPYC, Intel Xeon).", "rev-vdW-DF2 search for a saddle and its ends in our DFT code, with the learned potential PET-MAD choosing the steps, 3 runs (93 atoms): 611 to 1,122 s each on 16 vCPUs (AMD EPYC).", "rev-vdW-DF2 relaxation of a slab in our DFT code (87 atoms): 36 s on 16 vCPUs (AMD EPYC).", "rev-vdW-DF2 single point on a slab in our DFT code, with a search for lower electronic states, 3 runs (87 to 93 atoms): 24 to 459 s each on 16 vCPUs (AMD EPYC).", "r²SCAN+rVV10 single point on a slab in our DFT code, with a search for lower electronic states, 2 runs (87 to 93 atoms): 135 to 282 s each on 16 vCPUs (AMD EPYC).", "optB88-vdW single point on a slab in our DFT code, with a search for lower electronic states, 2 runs (87 to 93 atoms): 43 to 120 s each on 16 vCPUs (AMD EPYC).", "RPBE single point on a slab in our DFT code, with a search for lower electronic states, 2 runs (87 to 93 atoms): 48 to 55 s each on 16 vCPUs (AMD EPYC).", "searches for saddles and their ends with a learned potential, and not DFT (93 atoms): 15 s on one shared H100.", "rev-vdW-DF2 force constants of an adsorbate by finite differences in our DFT code (93 atoms): 1,191 s on 16 vCPUs (AMD EPYC)."]}